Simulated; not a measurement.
{"formula": "La3SbAs", "space_group": "Pnma", "property": "magnetic ground state among collinear orders", "method": {"name": "r²SCAN+rVV10", "program": "dft", "known_error": "On metals with no moment on V to Ni or in an f shell in our tests, it told rightly whether a magnet has a net moment or is an antiferromagnet in 4 of 7, gave moments to 7 of 18 that have no magnetic order, and made weak magnets' moments several times too large. Its competing phases and elements may have used any of our builds. Put on one zero, their energies agreed within 0.13 meV per atom in nine of ten, but about one magnetic run in fifty ended in another state."}, "notes": ["The moments are spins alone, and a site's is that within a sphere whose radius is about 0.4 of its atom's shortest bond.", "A label such as La1 counts that element's sites, in the structure's order.", "The values with spin–orbit coupling rest on a further run, with no atom moved and the spins started along c. All the others leave it out."], "caution": "Some of these results are doubtful; see the notes after them.", "values": {"magnetic_order": "antiferromagnetic", "kind_of_order_is_decided_in_this_method": false, "net_moment_μB_per_formula_unit": 0.0, "site_moments_μB": {"La1": [0.15, -0.15], "La2": [0.11, -0.11], "La3": [0.11, -0.11]}, "with_spin_orbit": {"sizes_of_spin_moments_μB": {"La": 0.12}}, "without_it_on_the_same_k_points": {"sizes_of_spin_moments_μB": {"La": 0.12}}, "list_of_orders": [{"order": "the ground state's order (spins opposed in all of the La1–La1 pairs at 4.13 Å and none at 6.49 Å)", "energy_meV_per_magnetic_atom": -6.2}, {"order": "weak moments", "energy_meV_per_magnetic_atom": -4.0}, {"order": "parallel spins (0.1 μB on La)", "energy_meV_per_magnetic_atom": -2.8}, {"order": "no moments", "energy_meV_per_magnetic_atom": 24}]}, "structure": {"cell": {"a": 8.538, "b": 4.455, "c": 16.742}, "sites": [["La", "4c", 0.0028, 0.25, 0.104], ["La", "4c", 0.1384, 0.25, 0.5512], ["La", "4c", 0.339, 0.25, 0.787], ["Sb", "4c", 0.3733, 0.25, 0.1999], ["As", "4c", 0.2186, 0.25, 0.9557]], "relaxed_in": "r²SCAN+rVV10", "starting_structure": "a calculated one from the Alexandria database"}, "ground_state": {"method": "r²SCAN+rVV10", "program": "dft", "energy_above_hull_meV_per_atom": 46}, "notes_on_the_results": {"notes": ["By their coarse meshes of k-points, the list's energies can be several meV off.", "The magnetic order is undecided, since the lowest states are too close to rank with confidence. One of them has a net moment of 0.5 μB per formula unit, and the values are for another. Spins are opposed in all of the La2–La2 pairs at 3.67 Å and in none of the La2–La3 pairs at 3.72 Å. Only some starts reach its moments, and DFT often gives such a metal moments that the real one lacks, so this one's may not be real.", "This is the lowest state found from 11 collinear starts. The list's distances and energies, per La, are from rougher runs with fewer k-points, on the structure relaxed from parallel spins. With the full k-points, and relaxed only where that promised a gain, this state lies 3.5 meV per La below parallel spins. Relaxing this order promised next to no gain, so its structure is the one to which the parallel start relaxed."]}}